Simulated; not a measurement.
{"formula": "SrPdGa", "space_group": "P6_3/mmc", "property": "Bader charges", "method": {"name": "r²SCAN, with Bader's analysis of the density", "program": "our DFT code", "known_error": "In our tests on over 100 crystals, our DFT code's and VASP's mean charges of an element differed by 0.01 e in the median, and by about 0.3 e at most, in perchlorates, where our DFT code's match a calculation with all the electrons."}, "notes": ["A Bader charge is not an oxidation state: in a salt it's usually smaller, and in an alloy it also counts how the atoms share the space.", "Our own script averages the atoms' charges, and gives any maximum of the density on a bond between two like atoms of a non-metal or metalloid to those atoms.", "Electrons between the atoms, as in an electride, count as an atom's unless the density has a maximum there."], "values": {"mean_charges_e": {"Sr": 1.38, "Pd": -1.21, "Ga": -0.17}, "mean_basin_volumes_Å3": {"Sr": 20.0, "Pd": 30.2, "Ga": 23.5}}, "structure": {"cell": {"a": 4.349, "c": 8.995}, "sites": [["Sr", "2a", 0, 0, 0], ["Pd", "2c", "1/3", "2/3", 0.25], ["Ga", "2d", "1/3", "2/3", 0.75]], "relaxed_in": "r²SCAN", "starting_structure": "a calculated one from the Alexandria database"}, "ground_state": {"method": "r²SCAN", "program": "our DFT code", "energy_above_hull_meV_per_atom": 35, "magnetic_order": "none"}, "notes_on_the_results": {"notes": ["The remaining notes are on the crystal's structure and ground state.", "The crystal lies 35 meV per atom above another structure of this formula, one built by analogy with a form of LaNiGa, in space group P2_1/c."]}, "run_times": {"this_property": ["Our DFT code, r²SCAN single point with Bader charges (6 atoms, 864 k-points): 21 s on 4 vCPUs (Intel Xeon)."]}}